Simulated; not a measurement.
{"formula": "CuNiInF6", "space_group": "P-31c", "property": "electric field gradients and quadrupole couplings", "method": {"name": "r²SCAN+U (U = 2.4 eV on Ni)", "program": "our DFT code", "known_error": "In our tests on 74 crystals, none a known magnet or with a U, 83 quadrupole couplings lay typically 10% from the measured ones, but small ones can be far off, and in four salts with nearly degenerate d orbitals Fe's Mössbauer splittings were mostly 1.6 to 3 times too large."}, "notes": ["The gradients are for atoms at rest. Vzz is the tensor's principal value of largest size. A coupling is the size of eQVzz/h, for the isotope's tabulated quadrupole moment Q (Stone, IAEA, INDC(NDS)-0833, 2021).", "Spin–orbit coupling is left out, which can move the gradients at and beside In. In our tests it moved some heavy elements' by next to nothing, and Bi's in Bi₂Se₃ by over half.", "The gradient at Ni is less sure than the known error says. In our repeats of gradients over 0.3 × 10²¹ V/m² that passed our other checks, our DFT code's and VASP's sizes differed by over a quarter at 17 of 48 sites of Ni and 12 of 44 of Ir, against 4% of all others.", "The gradients are those of the magnetic state, whose order, uneven filling of the orbitals or slight distortion can give a site a gradient or an asymmetry that the structure's symmetry forbids. Where it makes a site's atoms differ, the largest is given. An NQR line leaves out the hyperfine field of that order, which would split it.", "The remaining notes are on the crystal's structure and ground state.", "r²SCAN+U can choose the wrong magnetic order, or give one to a crystal that really has none."], "caution": "Some of these results are doubtful; see the notes after them.", "structure": {"cell": {"a": 5.399, "c": 9.032}, "sites": [["Cu", "2b", 0, 0, 0], ["Ni", "2c", "1/3", "2/3", 0.25], ["In", "2d", "2/3", "1/3", 0.25], ["F", "12i", 0.0114, 0.3552, 0.1313]], "relaxed_in": "r²SCAN+U (U = 2.4 eV on Ni)", "starting_structure": "a calculated one from the Alexandria database"}, "values": {"sites": {"Cu": {"Vzz_1e21_V_per_m2": 0.69, "asymmetry": 0.0, "Vzz_axis": "along c", "isotope": "63Cu", "quadrupole_coupling_size_MHz": 3.67, "highest_NQR_line_MHz": 1.84}, "Ni": {"Vzz_1e21_V_per_m2": 0.15, "asymmetry": 0.0, "isotope": "61Ni", "quadrupole_coupling_size_MHz": 0.604, "highest_NQR_line_MHz": 0.302}, "In": {"Vzz_1e21_V_per_m2": 6.58, "asymmetry": 0.0, "isotope": "115In", "quadrupole_coupling_size_MHz": 123, "highest_NQR_line_MHz": 20.5}, "F": {"Vzz_1e21_V_per_m2": -8.75, "asymmetry": 0.27}}}, "ground_state": {"method": "r²SCAN+U", "program": "our DFT code", "energy_above_hull_meV_per_atom": 136, "magnetic_order": "antiferromagnetic", "kind_of_order_is_decided_in_this_method": false}, "notes_on_the_results": {"notes": ["By Löwdin's projections, Cu's d orbitals hold 9.89 electrons, and dxy + dx²−y² − (dxz + dyz)/2 − dz² is −0.01, with z along the axis of Vzz. These counts move charge from anions to cations, so they compare only between sites with like neighbours, and to about 0.03 electron. A positive imbalance makes Vzz more positive, but uneven p orbitals, which aren't counted, often outweigh it.", "At Ni, In and F, a coarser mesh of k-points may change the gradient by up to a quarter, or by 0.04 × 10²¹ V/m² where it is small.", "The remaining notes are on the crystal's structure and ground state.", "The magnetic order is undecided, since the lowest states are too close to rank with confidence.", "The electrons with a U may settle in several states, and this is the lowest that a search found in this cell.", "The crystal comes out as a metal with its U, which suits insulators: a U favours moments, and an order of charges or orbitals that would open a gap can be missed."]}, "run_times": {"this_property": ["Our DFT code, r²SCAN+U single point with electric field gradients, 2 runs (18 atoms, spin-polarised): 51 s (486 k-points) and 1.7 min (1,008 k-points) on 16 vCPUs (AMD EPYC).", "Our DFT code, r²SCAN+U single point (18 atoms, 486 k-points, spin-polarised): 59 s on 16 vCPUs (AMD EPYC).", "Together these used 57 vCPU-minutes."]}}